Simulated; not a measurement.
{"formula": "Zr2PdH2", "space_group": "I4/mmm", "property": "surface energy and work function", "of": {"face": "(1 0 1)", "terminations": ["Pd, with H at 0.78 Å beneath it as cut", "H, with Zr at 0.34 Å beneath it as cut"]}, "method": {"name": "r²SCAN on a slab", "program": "dft", "known_error": "In our r²SCAN tests, work functions were 0.2 eV too low on average and up to 0.7 (37 faces of 16 crystals), and five elements' mean surface energies within 21% of measurement; compounds' are untested."}, "notes": ["The surface stress is rough: in our test on one face of a metal, it went from 0.8 to 1.9 N/m with the mesh and the thickness.", "The slab's two sides differ, so its energy and stress are their means, and any pair of numbers is in the order of the terminations.", "The slab is bare and stoichiometric. A learned potential (PET-OMat) chose its cut and starting positions, from which r²SCAN relaxed it, with its middle held. A reconstruction may have been missed, and no other thickness was tried."], "structure": {"cell": {"a": 3.216, "c": 12.487}, "sites": [["Zr", "4e", 0, 0, 0.3574], ["Pd", "2a", 0, 0, 0], ["H", "4d", 0, 0.5, 0.25]], "relaxed_in": "r²SCAN", "starting_structure": "a calculated one from the Materials Project", "slab": {"atoms": 25, "thickness_A": 15.6, "surface_cell": {"a": 3.22, "b": 6.64, "gamma": 104.0}}}, "values": {"mean_surface_energy_J_per_m2": 1.73, "work_function_eV": [4.19, 3.76], "mean_tensile_surface_stress_averaged_over_directions_N_per_m": 1.9, "outer_atoms_move_out_from_slab_middle_A": [{"Pd": -0.07}, {"H": 0.14}]}, "ground_state": {"method": "r²SCAN", "program": "dft", "energy_above_hull_meV_per_atom": 61, "magnetic_order": "none"}, "notes_on_the_results": {"notes": ["The cut breaks 19.3 Zr–Pd (2.89 Å), 19.3 Zr–Zr (3.22 to 3.52 Å), 9.6 Zr–H (2.09 Å) and 4.8 Pd–Pd (3.22 Å) bonds per nm², for the two new faces together.", "Another cut of this face gives 1.68 J/m²."]}, "run_times": {"this_property": ["The learned potential PET-OMat, first guess at the structure, which DFT may not use (5 atoms): 9 s on 4 vCPUs (AMD EPYC).", "The learned potential PET-OMat, screening and relaxations of candidate slabs, 3 runs (at most 112 atoms): from 39 s (1 face) to 4.4 min (12 faces) on 16 vCPUs (AMD EPYC), summing to 5.9 min.", "r²SCAN relaxation in a fixed cell, 4 runs (cell with vacuum): from 17 s (15 atoms, 144 k-points, 4 steps) to 63 s (25 atoms, 72 k-points, 6 steps) on 16 vCPUs (AMD EPYC), summing to 3.2 min.", "r²SCAN single point, 4 runs: from 14 s (10 atoms, 1,785 k-points) to 61 s (50 atoms, 85 k-points, cell with vacuum) on 16 vCPUs (AMD EPYC), summing to 3.0 min.", "r²SCAN single point, 4 runs: from 29 s (5 atoms, 3,179 k-points) to 53 s (5 atoms, 3,213 k-points) on 4 vCPUs (AMD EPYC), summing to 2.7 min.", "Together these used 3.4 vCPU-hours.", "These runs were for 4 cuts of its faces together."]}}